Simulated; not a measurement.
{"material": "amorphous Hf₇₀Te₃₀ oxide", "nominal_atomic_percent": {"Hf": 23.33, "O": 66.67, "Te": 10.0}, "how_its_cells_were_made": "The learned potential PET-MAD-S 1.6 cooled 6 melts of about 100 atoms (starting temperature 4000 to 4400 K) at 89 to 98 K/ps, with its pressure corrected to DFT's, to 45% of their starting temperature, and then to 300 K in a few ps. VASP, in r²SCAN+rVV10 without spin, then relaxed each glass's atoms and volume at 0 K. Springs kept the hot anions from pairing. So fast a quench leaves more disorder than a real glass has, and the composition may really crystallise or unmix.", "cell": "Number 1 of 6. One cell's values scatter about the glass's.", "atoms_in_the_cell": {"Hf": 23, "O": 66, "Te": 10}, "structure": {"method": "A learned potential's quench, last relaxed in r²SCAN+rVV10 by our DFT code.", "cubic_cell_side_angstrom": 11.195, "positions_angstrom": {"Hf": [[2.48, 6.86, 3.66], [3.17, 7.77, 0.53], [10.65, 11.12, 8.23], [3.27, 2.57, 10.41], [5.12, 10.96, 10.31], [0.34, 8.13, 9.72], [7.73, 2.38, 8.89], [4.5, 0.99, 4.83], [0.69, 8.25, 6.21], [9.29, 10.19, 5.38], [2.26, 2.72, 6.75], [7.46, 2.31, 4.52], [3.02, 10.52, 7.8], [1.8, 10.84, 11.05], [1.81, 1.54, 2.61], [9.98, 0.89, 2.76], [10.5, 2.46, 5.7], [0.21, 9.07, 2.3], [6.63, 10.7, 7.1], [4.66, 4.68, 5.28], [6.56, 8.38, 1.34], [6.53, 2.1, 1.33], [8.15, 4.55, 6.62]], "O": [[0.78, 11.03, 1.94], [2.0, 6.63, 5.69], [6.49, 4.01, 8.16], [6.58, 4.06, 5.27], [6.41, 9.3, 10.65], [7.17, 8.9, 7.86], [6.57, 0.75, 8.9], [4.96, 1.61, 0.1], [2.2, 7.43, 10.1], [9.12, 1.01, 4.76], [5.93, 9.33, 2.94], [9.53, 0.52, 0.64], [10.45, 6.38, 10.0], [9.93, 10.13, 3.38], [0.41, 0.89, 10.12], [8.23, 1.9, 2.57], [4.77, 6.39, 8.83], [1.87, 3.93, 10.92], [2.54, 2.78, 8.63], [2.4, 1.38, 0.68], [3.94, 5.53, 3.75], [7.39, 9.82, 5.3], [9.36, 1.26, 9.3], [0.52, 9.19, 0.25], [6.71, 4.12, 1.86], [3.35, 4.59, 6.92], [2.53, 6.01, 1.53], [4.89, 10.19, 8.33], [0.7, 5.51, 3.49], [3.09, 0.8, 6.49], [4.69, 6.58, 6.19], [7.41, 6.45, 6.75], [0.25, 1.65, 4.02], [5.79, 1.86, 3.35], [2.11, 8.36, 2.19], [0.33, 1.5, 7.19], [11.18, 10.17, 6.4], [3.74, 8.33, 4.14], [4.7, 4.04, 10.33], [9.0, 4.38, 8.82], [10.02, 9.36, 9.09], [7.66, 2.77, 10.88], [1.34, 10.06, 9.0], [9.43, 4.8, 2.42], [2.22, 3.49, 2.45], [8.54, 9.11, 0.95], [8.78, 11.01, 7.19], [9.08, 3.77, 4.91], [3.23, 0.52, 3.45], [6.37, 1.21, 5.87], [3.6, 9.79, 0.11], [7.49, 6.75, 2.08], [0.44, 7.17, 7.88], [8.6, 2.57, 7.0], [4.95, 10.2, 5.64], [3.26, 0.5, 9.63], [9.95, 5.58, 6.84], [10.37, 7.3, 2.0], [0.76, 3.72, 5.93], [6.87, 0.16, 0.63], [0.47, 8.09, 4.18], [11.07, 2.26, 1.55], [9.54, 8.21, 6.15], [2.49, 8.88, 6.84], [3.77, 2.85, 5.21], [5.06, 7.28, 0.72]], "Te": [[10.33, 2.06, 10.92], [3.19, 6.49, 7.32], [8.52, 7.65, 7.69], [10.19, 6.26, 3.56], [5.51, 8.61, 4.68], [1.23, 4.64, 1.35], [8.05, 5.2, 1.17], [10.76, 5.18, 8.53], [8.2, 10.36, 10.81], [5.92, 5.21, 9.6]]}}, "density": {"method": "The volume that VASP's r²SCAN+rVV10 gave after the learned potential's quench.", "known_error": "It was 4% from the measured density (root mean square) in 45 oxide glasses and dense films.", "g_per_cm3": 7.62}, "thermal_conductivity": {"method": "Calculated by the harmonic theory of Allen and Feldman, in r²SCAN+rVV10 without spin, by our plane-wave PAW DFT code. That relaxed the cell's atoms again at its volume, to 0.003 eV/Å, and found its force constants by perturbation theory, at 500 eV and Γ. They were interpolated to 4×4×4 wavevectors, with the long-ranged forces of the Born charges. A mode's diffusivity sums its couplings to the others by the heat flux, and we gave that sum's delta function a Gaussian's standard deviation of 1.1 meV, which is four spacings of the lower half of the modes. The modes have Bose–Einstein statistics, and the structure is frozen at every temperature. Anharmonicity, the long free paths of sound waves, any electrons' heat and a film's interfaces are left out.", "known_error": "It usually reads low, and it failed its check on films. For about 55 bulk oxide glasses at room temperature, it gave a median 0.8 of the measured value, and 0.65 to 1.1 for eight in ten. About a quarter of those were measured as diffusivities, which we multiplied by our own heat capacities. For 19 oxide and nitride films the median was 0.8 too, but that range was 0.5 to 1.6, and it predicted the changes between one laboratory's films no better than assuming none. In–Zn and In–Ga–Zn oxides read 0.45 to 0.75, and no oxide of Hf or Zr could be checked. Other temperatures are nearly unchecked, and the cold values can be much lower still, as Si₃N₄'s was at 100 K.", "at_300_k_w_per_m_k": 0.619, "along_x_y_and_z_at_300_k_w_per_m_k": [0.653, 0.559, 0.646], "by_temperature_w_per_m_k": {"100 K": 0.335, "150 K": 0.44, "200 K": 0.519, "250 K": 0.577, "300 K": 0.619, "400 K": 0.673, "500 K": 0.704, "600 K": 0.722}}, "dielectric_response": {"method": "Perturbation theory in r²SCAN+rVV10 by our DFT code, on a shifted 2×2×2 mesh, with the ions' part from the harmonic modes at Γ. One soft mode can dominate that part in a cell.", "known_error": "These weren't themselves checked against measurements. In 356 oxide cells both constants were a median 2% above those of a method in VASP, whose static constant erred by about 25% against measured oxides. That one was 1.6 to 1.8 times too high for five of nine films with much La or Zr, and only 0.4 to 0.6 of the four highest measured constants, those of Nb₂O₅, SrTa₂O₆, LaLuO₃ and a bismuth borate.", "electronic_dielectric_constant": 4.17, "static_dielectric_constant": 16.4, "mean_born_charges_e": {"Hf": 4.98, "O": -2.34, "Te": 4.0}}, "run_times": ["r²SCAN+rVV10 relaxation, perturbation theory with a field and Allen–Feldman sums in our DFT code (99 atoms): 838 s on 16 vCPUs (AMD EPYC)."]}